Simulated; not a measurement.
{"formula": "AgAuSe", "space_group": "C2/m", "property": "band gap", "method": {"name": "HSE06, without phonons or spin–orbit coupling, but for the values that name the coupling", "program": "dft", "known_error": "In our tests HSE06 closed several narrow gaps, of up to 0.3 eV, and an optical one of 0.75 eV. A zero can also be false where the real crystal has a lower symmetry."}, "notes": ["The calculation keeps the crystal's symmetry, so it could miss a gap that needs orbitals or charges to order, or atoms to pair.", "The remaining notes are on the crystal's structure and ground state.", "r²SCAN puts Cu's and Ag's filled d levels too high, so such a compound's gap is typically 0.6 to 1.1 eV too narrow, and can close."], "caution": "The crystal's structure or ground state is in some doubt; see the notes after the results.", "values": {"band_gap_eV": 0.0, "band_gap_with_spin_orbit_eV": 0.0}, "structure": {"cell": {"a": 7.725, "b": 6.711, "c": 5.434, "beta": 101.01}, "sites": [["Ag", "4i", 0.0539, 0, 0.2668], ["Au", "4e", 0.25, 0.25, 0], ["Se", "4i", 0.3005, 0, 0.6901]], "relaxed_in": "r²SCAN", "starting_structure": "a calculated one from the Alexandria database"}, "ground_state": {"method": "r²SCAN", "program": "dft", "energy_above_hull_meV_per_atom": 7, "band_gap_eV": 0.0, "band_gap_with_spin_orbit_eV": 0.0, "magnetic_order": "none"}, "notes_on_the_results": {"notes": ["The valence and conduction bands overlap, by at least 0.32 eV.", "When HSE06 is made self-consistent with spin–orbit coupling, any gap is still under 0.05 eV.", "The remaining notes are on the crystal's structure and ground state.", "Learned potentials relaxed some other structures of this formula and put them higher, and DFT didn't calculate them, so one may still be lower."]}, "run_times": {"this_property": ["HSE06 single point with band energies (6 atoms, 147 k-points, bands at 4 k-points): 98 s on 16 vCPUs (AMD EPYC).", "HSE06 single point (6 atoms, 147 k-points): 75 s on 16 vCPUs (AMD EPYC).", "HSE06+SOC single point with band energies (6 atoms, 147 k-points, bands at 1 k-point): 2.7 min on 32 vCPUs (AMD EPYC).", "Together these used 2.2 vCPU-hours."]}}